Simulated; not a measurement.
{"property": "migration barrier of a dopant or an impurity", "host": "BAs", "host_structure": "zinc-blende", "guest": "Ta", "defect": "interstitial Ta", "charge": 1, "unpaired_electrons": 0, "choice_of_charge": "A rough first look in r²SCAN tried the charges +4, +3, +2, +1 and 0. This one was taken as the lowest of those over part of the gap. It needn't be the stable one at a given Fermi level.", "definition": "The highest point of the lowest path that was found on which the guest can travel without end in at least one direction, counted from the defect's lowest form (a form is a relaxed local minimum), at a fixed charge and spin. As for diffusion in equilibrium, the path needn't pass through that form, though a guest that starts there has to get out of it first. The guest may take a host atom's site while that atom stays beside it (within 3.3 Å for the lowest form, unless the path has a lower one, and about 4.7 Å on the way, or 0.3 Å more in the larger cell). It leaves out the energy to form the defect, and any trapping at others.", "method": "Plane-wave PAW DFT in our DFT code, on the host's r²SCAN lattice, with the supercell fixed and all atoms free. Forms were relaxed from many starts and joined by climbing-image elastic bands, in r²SCAN at 420 eV, in 64 sites with 2×2×2 k-points. The search then went on from its low forms and hops in 216 sites with one mean-value k-point. In all it took 149 relaxations and 116 bands in r²SCAN. r²SCAN's barrier is from single points on the deciding structures, at 520 eV with 2×2×2 k-points. HSE06's adds to each of those the change from r²SCAN to HSE06 in the 64-site cell, where both relaxed the forms and the bands. HSE06 had no search of its own. The barrier has no spin polarisation. Single points at 420 eV, with the searches' k-points, then tested the lowest form and the highest saddle against r²SCAN's triplet and, if that lay under 2.5 eV above, against a start with opposite spins. Warnings about magnetism can come from those. A charged cell has a uniform background, and no correction, which would nearly cancel in a barrier. There is no zero-point, thermal, spin–orbit or added dispersion term.", "known_errors": "Against measured barriers of interstitials, r²SCAN missed 13 in covalent semiconductors, mostly silicon, by 0.11 eV on average (at worst 0.75 too low); 5 of H, Li and He in TiO₂, SnO₂ and In₂O₃ by 0.42 eV on average (at worst 1.15 too low); and 10 loosely measured ones, most in nitrides, by 0.43 eV on average (at worst 1.15 too low). HSE06 did about as well. None was of a halogen or in HfO₂, ZrO₂ or Al₂O₃, and a measured barrier can include trapping or be along a harder direction. The search can miss a lower form or path. A second one, with other random starts and twice the effort, moved 3 of 97 barriers by over 0.1 eV. VASP, on the same structures, came within 0.02 eV of 18 r²SCAN barriers of closed-shell defects in hosts with a gap, on average, and 0.11 at worst.", "migration_barrier_eV": {"r2SCAN": 3.12, "HSE06": 3.17}, "r2SCAN_barrier_is_for_travel": "in all three dimensions", "directions": {"about": "These are r²SCAN's as relaxed, and those by extent count from form A. Directions and planes are in the conventional cell, and stand for their equivalents, which together may span more dimensions than one path does. All but the lowest had a lighter search, and so are upper bounds.", "r2SCAN_barriers_by_extent_of_travel_eV": {"in all three dimensions": 3.15}}, "path": {"about": "Structures and energies here are r²SCAN's as relaxed, before the final single points, and energies count from form A. A letter stands for all of a form's copies by symmetry, and a hop may be taken either way. Up to five of the lowest forms are listed, with those on the path. Other atoms than those named may lie well off their sites.", "forms": {"A": {"r2SCAN_energy_eV": 0.0, "is": "Ta between the sites. Nearest to the guest are 4 B at 2.16 to 2.33 Å and 6 As at 2.54 to 2.65 Å."}, "B": {"r2SCAN_energy_eV": 2.15, "is": "Ta between the sites. Nearest to the guest are 3 B at 2.35 Å, 4 As at 2.39 to 2.43 Å and 3 B at 2.69 Å."}, "C": {"r2SCAN_energy_eV": 2.63, "is": "Ta between the sites. Nearest to the guest are 1 B at 2.07 Å, 2 As at 2.31 to 2.32 Å and 4 B at 2.51 to 2.56 Å."}, "D": {"r2SCAN_energy_eV": 2.65, "is": "Ta on a site of B, with a displaced B atom 2.1 Å from it. Nearest to the guest are 1 B at 2.08 Å and 4 As at 2.37 to 2.46 Å."}, "E": {"r2SCAN_energy_eV": 2.73, "is": "Ta between the sites, with a displaced B atom 2.1 Å from it. Nearest to the guest are 1 B at 2.09 Å, 3 As at 2.37 to 2.45 Å and 2 B at 2.45 to 2.62 Å."}}, "hops": [{"hop": 1, "between": ["A", "E"], "largest_moves": "B by 1.8 Å and Ta by 0.9 Å", "r2SCAN_energies_along_it_eV": [0.0, 0.23, 0.81, 1.83, 2.4, 2.62, 2.81, 2.73]}, {"hop": 2, "between": ["E", "D"], "largest_moves": "Ta by 1.2 Å", "r2SCAN_energies_along_it_eV": [2.73, 2.93, 3.15, 3.09, 2.67], "is_the_highest": true, "its_moments_or_occupations_change_on_the_way": true}, {"hop": 3, "between": ["D", "D"], "largest_moves": "B by 0.6 Å", "r2SCAN_energies_along_it_eV": [2.65, 2.7, 2.78, 2.71, 2.68]}], "a_sequence_of_hops_that_repeats": [1, 2, 3, 2, 1], "at_the_highest_saddle": "Nearest to the guest are 1 B at 2.09 Å, 3 As at 2.34 to 2.44 Å and 1 B at 2.57 Å."}, "other_spins_with_energies_over_this_lowest_form": [{"unpaired_electrons": 2, "lowest_form_eV": {"r2SCAN": 0.26, "HSE06": 0.26}, "top_of_its_path_eV": {"r2SCAN": 3.31, "HSE06": 3.42}}], "r2SCAN_as_relaxed_by_sites_in_the_supercell_eV": {"64": 3.26, "216": 3.15, "64, for the larger cell's form and saddle": 3.26}, "structures": {"about": "The cells are the host's r²SCAN ones. The atoms are those within 4.5 Å of the guest, in Å from it, as r²SCAN relaxed them. The saddle needn't lie beside the lowest form.", "space_group": "F-43m (216)", "conventional_cell_ang": [[4.784, 0.0, 0.0], [0.0, 4.784, 0.0], [0.0, 0.0, 4.784]], "supercell_ang": [[0.0, -14.351, 0.0], [-14.351, 0.0, 0.0], [0.0, 0.0, -14.351]], "lowest_form": ["Ta 0.00 0.00 0.00", "B -1.35 1.35 -1.01", "B -1.35 -1.02 1.36", "B 1.02 1.35 1.36", "B 1.35 -1.35 -1.34", "As 0.13 -0.13 -2.53", "As 2.54 -0.12 -0.12", "As 0.12 -2.54 -0.12", "As -2.65 0.08 0.09", "As -0.08 2.65 0.09", "As -0.08 0.08 2.65", "B -1.21 -1.23 -3.60", "B 1.23 1.21 -3.60", "B -1.21 -3.61 -1.22", "B 3.61 1.21 -1.22", "B 1.22 -3.61 1.22", "B 3.61 -1.22 1.22", "B -3.65 -1.19 -1.18", "B 1.19 3.65 -1.18", "B 1.19 -1.19 3.65", "As -2.40 -2.37 -2.36", "As 2.37 2.40 -2.36", "As 2.37 -2.37 2.41", "B -1.29 3.71 1.30", "B -3.71 1.29 1.30", "B -1.29 1.29 3.71", "As -2.42 2.42 -2.37", "As -2.42 -2.38 2.43", "As 2.38 2.42 2.43", "As -2.45 2.45 2.46", "As 2.49 -2.49 -2.48"], "highest_saddle": ["Ta 0.00 0.00 0.00", "B 0.50 1.11 -1.70", "As 2.04 0.78 0.83", "As -1.42 0.64 -1.83", "As -1.08 -2.07 0.73", "B 0.37 1.75 1.85", "As 1.45 -1.70 -1.60", "B -2.13 -0.66 1.88", "B -2.30 1.82 -0.46", "As -0.90 2.96 0.66", "As -0.86 0.54 3.06", "As -3.38 0.56 0.73", "B 2.86 -0.65 1.99", "B 2.98 1.93 -0.50", "B 0.30 -3.06 1.90", "B 0.41 1.72 -3.18", "As 1.58 3.00 -1.58", "B -2.24 -0.69 -3.06", "B -2.19 -3.13 -0.55", "As 1.51 -1.82 3.06", "B 2.70 -0.61 -2.88", "B 2.69 -2.98 -0.50", "B 0.30 -2.96 -2.85", "As -3.34 -1.86 -1.73", "B 0.31 4.18 -0.49", "B 0.33 -0.64 4.27", "As 3.95 0.60 -1.73", "As 3.94 -1.83 0.69"]}, "warnings_in_any_run_including_those_set_aside": {"cutoff_below_recommended": "The cutoff of 420 eV is below the recommended 500 eV.", "changed_orbitals": "An atom's p, d or f electrons moved to other orbitals or atoms between two SCF runs.", "neb_electronic_states": "The barrier may be based on energies from two different electronic states.", "changed_spin": "The magnetic moment of an atom or the cell changed by 0.1 Bohr magnetons between two SCF runs.", "neb_end_point": "The last end point has a residual force of 0.123 eV/Å, so the barrier from this end point is underestimated.", "lost_moment": "An atom or the cell lost its initial magnetic moment."}, "run_times": ["a first look at one charge, with several r²SCAN relaxations side by side, in our DFT code (65 atoms): 790 s on 16 vCPUs (AMD EPYC).", "a stretch of the search, which is many r²SCAN relaxations and elastic bands, in our DFT code, 10 runs (65 to 217 atoms): 1,155 to 6,716 s each on 16 vCPUs (AMD EPYC).", "r²SCAN single point, in our DFT code, 7 runs (65 atoms): 17 to 235 s each on 16 vCPUs (AMD EPYC).", "r²SCAN single point, at the higher cutoff and on the finer mesh, in our DFT code, 6 runs (217 atoms): 254 to 758 s each on 16 vCPUs (AMD EPYC).", "relaxations in r²SCAN and then in HSE06, in our DFT code, 2 runs (65 atoms): 149 to 416 s each on 16 vCPUs (AMD EPYC).", "elastic bands in r²SCAN and then in HSE06, with their ends' relaxations, in our DFT code, 4 runs (65 atoms): 866 to 2,657 s each on 16 vCPUs (AMD EPYC).", "HSE06 single point, in our DFT code, 2 runs (65 atoms): 94 to 193 s each on 16 vCPUs (AMD EPYC).", "r²SCAN single points that test a closed shell against spin-polarised states, in our DFT code (217 atoms): 556 s on 16 vCPUs (AMD EPYC).", "r²SCAN and HSE06 single points that test a closed shell against spin-polarised states, in our DFT code, 2 runs (65 atoms): 662 to 746 s each on 16 vCPUs (AMD EPYC).", "a stretch of the search, which is many r²SCAN relaxations and elastic bands, in our DFT code (217 atoms): 3,692 s on 32 vCPUs (AMD EPYC)."]}